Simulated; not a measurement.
{"film": "amorphous Ga–Zn oxide (Ga:Zn = 1:2)", "defect": "an oxygen vacancy", "method": "Plane-wave PAW DFT in VASP 6.6.1, with the potentials In_d, Ga_d_GW, Zn, O and H, at 450 eV, in a periodic amorphous cell of about 72 metal atoms, made self-consistent at the one k-point (¼, ¼, ¼). Each run begins with a rough one in PBEsol, which in a charged cell gives a BRMIX warning, as it starts from neutral atoms. Every run is a single point at a structure that r²SCAN relaxed in our DFT code, in a cell that a learned potential had quenched. A defect's structure is a minimum from a search about one site. It needn't be the lowest there, nor its charge the stable one. The cell has one defect for about 100 O, and a uniform background cancels any charge. Its O are matched to the perfect film's by the least movement, which also names any vacant site, and a distance from the defect is from the nearest of that site and its H. r²SCAN and LAK are meta-GGAs, and HSE06 is a screened hybrid. A shift is a core electron's binding energy, as XPS sees it, less its element's mean in the perfect cell. An initial-state shift has no hole, and is that of the depth of r²SCAN's 1s level, for the metals too. A shift with the hole comes from the cost in total energy of taking an electron from one atom's O 1s, In 3d, Ga 2p or Zn 2p shell and out of the cell, while the valence electrons relax, without spin, and the atoms and the other core electrons are held. That cost less the 1s level's depth is set against its mean over eight O, or two atoms of that metal, drawn at random from the perfect cell, and the difference is added to the initial-state shift. A defect's cell is aligned with the perfect one on the levels of the half of the atoms that lie furthest from the defect. The atoms described are any hydroxyl's O, the nearest metal to any H on metal and, where electrons are trapped, the nearby metal or pair of metals whose spheres gain most s electrons in r²SCAN. Beside an H, those must also match the metals that hold the electrons in our DFT code. If that leaves no O or no metal, the most changed one is added, which is that within 4 Å whose 1s level the defect moves most, up or down. In, Ga and Zn count as bonded to O within 2.65, 2.35 and 2.5 Å, and to H within 2.45, 2.2 and 2.25, and H to O within 1.3.", "film's_making": "The film is modelled by 7 cubic, periodic and stoichiometric cells of 156 atoms, with no surface and no hydrogen of their own. A learned potential cooled each from a melt, at 30 K/ps from 1,900 to 700 K, at no pressure. Most compositions were cooled more slowly, but those like this one then tend to crystallise. 1 more of this film's cells was dropped for beginning to crystallise. r²SCAN relaxed the cells to zero pressure, though a cube keeps a shear stress of about 1 GPa, and aged them: it put a vacancy (neutral, and +2) or a proton at each O, or a hydride beside each metal atom, relaxed, undid that and relaxed again, and kept any form that was over 0.04 eV lower with no O–O or metal–metal bond. A wider search can still find lower ones. A sputtered or ALD film isn't made so, and its structure may differ.", "known_errors": "An initial-state shift can have the wrong sign beside a defect: in our first 450 or so defects, r²SCAN's hole added 0.4 to 1.0 eV at a hydroxyl, and took 0.3 to 1.0 eV from a metal with trapped electrons, 0.2 ± 0.1 from a hydride's metal and 0.1 ± 0.2 from an O beside a vacancy. Beside a charged defect that was alone, with no free carriers, the shifts would be roughly 0.2 eV higher for each positive charge and lower for each negative one, which can be 100% of them, and that isn't added. The few drawn atoms leave the zero of the shifts with a hole unsure by about 0.04 eV, or 8% of a shift of 0.5 eV. In five defects' cells, a cutoff of 600 eV or four k-points moved r²SCAN's shifts by at most 0.01 eV, or 2% of their mean size. Between gases, such shifts were within about 5% of those of PySCF with all electrons, though each metal had only two or three gases. No larger cell was tried, and no second code has repeated a film.", "lab_check": "Against hydroxyls' measured O 1s shifts in eight crystalline hydroxides and oxyhydroxides, r²SCAN's were 14% (0.16 eV) off on average, mostly too small, which passes our bar of 25%. LAK's and HSE06's were 12% off. In amorphous InGaZnO₄, ZnGa₂O₄ and ZnAl₂O₄, seven separations of O 1s from a metal's line, less the same in that metal's own oxide, were 92% (0.23 eV) off in r²SCAN, which misses that bar, though the sources themselves scatter by 0.1 to 0.3 eV. The shifts of metal–metal bonds in GaSe and InSe had the right sign and were 33% too small, but are too few for a test. No shift at a vacancy or a hydride was checked.", "series": "XPS shifts: oxygen vacancies in amorphous Ga–Zn oxide (Ga:Zn = 1:2)", "cell": {"name": "cell 2, site 131", "atoms_with_no_defect": "Ga24 Zn48 O84", "side_Å": 12.45, "film's_density_g/cm³": 5.14}, "charge": "0", "metals_about_the_vacant_site_in_the_perfect_film": "Ga2Zn", "atoms_within_4_Å_of_the_defect_or_described_below,_by_their_numbers_in_this_cell,_xyz_in_Å": "the vacant site: 0.00 0.00 0.00; Ga 2: 1.36 0.34 0.53; Ga 23: -1.12 0.59 0.93; Zn 37: -0.62 -1.56 -1.13; O 115: 2.02 1.13 -1.10; Zn 41: 0.60 0.77 -2.52; O 122: -2.07 1.81 -0.03; O 110: -2.35 -0.72 1.51; O 130: 1.27 -2.32 -1.18; O 79: 2.48 -0.86 1.29; O 141: -2.42 -1.03 -1.44; O 84: -0.71 1.50 2.54; O 81: 1.99 2.00 1.30; O 104: -0.83 -3.01 0.36; O 123: -0.08 -0.95 -3.13; O 76: -0.68 2.17 -2.72; Zn 26: -1.56 -2.36 2.15; Ga 4: 0.94 -3.59 0.12; Ga 20: 2.02 3.13 -0.31; Zn 59: 0.64 2.96 2.35; Zn 53: 1.92 -1.84 2.84; Zn 50: -3.76 -1.28 -0.07", "atoms": [{"line": "O 1s of atom 130", "is": "the most changed O within 4 Å", "neighbours_(and_how_many_O_each_metal_has)": "Ga at 1.85 Å (4 O), Zn at 2.02 Å (4 O), Zn at 2.03 Å (4 O), Zn at 2.20 Å (4 O)", "from_the_defect_Å": 2.89, "in_the_perfect_film": "Ga at 1.83 Å (4 O), Zn at 1.99 Å (4 O), Zn at 2.12 Å (4 O), Zn at 2.13 Å (5 O)", "moved_from_there_Å": 0.1, "initial-state_shift_in_r²SCAN_eV": 0.19, "of_which_the_change_from_the_perfect_film_eV": 0.28, "shift_with_the_hole_eV": {"r²SCAN": 0.09, "LAK": 0.09, "HSE06": 0.12}}, {"line": "Ga 2p of atom 2", "is": "a metal with a share of the trapped electrons", "neighbours": "O at 1.81, 1.93 and 1.93 Å; nearest metal Ga at 2.52 Å", "from_the_defect_Å": 1.5, "in_the_perfect_film": "O at 1.78, 1.83, 1.87 and 1.88 Å; nearest metal Ga at 2.93 Å", "moved_from_there_Å": 0.36, "s_electrons_gained_in_r²SCAN": 0.07, "initial-state_shift_in_r²SCAN_eV": 0.34, "of_which_the_change_from_the_perfect_film_eV": 0.15, "shift_with_the_hole_eV": {"r²SCAN": -0.13, "LAK": -0.12, "HSE06": -0.11}}, {"line": "Ga 2p of atom 23", "is": "a metal with a share of the trapped electrons", "neighbours": "O at 1.82, 1.89 and 1.89 Å; nearest metal Ga at 2.52 Å", "from_the_defect_Å": 1.57, "in_the_perfect_film": "O at 1.79, 1.85, 1.85 and 1.86 Å; nearest metal Zn at 3.07 Å", "moved_from_there_Å": 0.31, "s_electrons_gained_in_r²SCAN": 0.06, "initial-state_shift_in_r²SCAN_eV": 0.12, "of_which_the_change_from_the_perfect_film_eV": 0.36, "shift_with_the_hole_eV": {"r²SCAN": -0.34, "LAK": -0.34, "HSE06": -0.33}}], "other_atoms_within_4_Å": {"columns": "the atom (and its neighbours), its distance from the defect in Å, its initial-state shift in r²SCAN, and the change in that from the perfect film, in eV", "rows": ["Zn 37 (4 O, was 5 O) 2.03 0.90 0.90", "O 115 (Ga3Zn) 2.57 0.65 0.01", "Zn 41 (4 O) 2.70 0.24 0.18", "O 122 (GaZn2) 2.75 -0.53 -0.03", "O 110 (GaZn3) 2.89 0.46 -0.02", "O 79 (GaZn2) 2.92 -0.28 -0.16", "O 141 (GaZn2) 3.00 0.18 0.25", "O 84 (Ga2Zn2) 3.03 -0.07 -0.08", "O 81 (Ga2Zn2) 3.10 0.02 -0.18", "O 104 (Ga2Zn2) 3.14 0.30 0.05", "O 123 (Zn4) 3.27 0.29 0.20", "O 76 (GaZn2) 3.54 -0.22 0.04", "Zn 26 (4 O) 3.55 0.27 0.00", "Ga 4 (4 O) 3.72 0.32 0.10", "Ga 20 (5 O) 3.73 0.07 -0.07", "Zn 59 (4 O) 3.83 0.21 -0.02", "Zn 53 (4 O) 3.89 0.14 -0.04", "Zn 50 (4 O) 3.97 -0.08 0.07"]}, "initial-state_shifts_in_r²SCAN_of_the_cell's_83_O": {"mean_change_from_the_perfect_film_of_the_11_within_4_Å_eV": 0.03, "greatest_eV": {"here": 0.88, "at_the_same_sites_in_the_perfect_film": 0.9}, "number_over_+0.8_eV": {"here": 3, "at_the_same_sites_in_the_perfect_film": 3}}, "mean_seconds_for_one_hole_on_16_vCPUs,_with_the_last_two_starting_from_r²SCAN's_orbitals": {"the start in PBEsol": 221, "r²SCAN": 266, "LAK": 284, "HSE06": 2290}, "run_times": ["r²SCAN ground state, with core levels and field gradients, in VASP, 2 runs (155 to 156 atoms): 425 to 499 s each on 16 vCPUs (Intel Xeon).", "single points with a core hole in r²SCAN, then LAK, then HSE06, in VASP, 3 runs (155 atoms): 2,999 to 3,121 s each on 16 vCPUs (AMD EPYC, Intel Xeon).", "LAK ground state, with core levels and field gradients, in VASP (155 atoms): 695 s on 16 vCPUs (AMD EPYC).", "HSE06 ground state, with core levels and field gradients, in VASP (155 atoms): 2,609 s on 16 vCPUs (Intel Xeon)."]}